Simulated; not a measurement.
{"formula": "K2ZrSi3O9", "space_group": "P6_3/m", "property": "elastic stiffness", "method": {"name": "r²SCAN, from the stresses under strains of about 1% with the atoms relaxed, at 0 K", "program": "dft", "known_error": "In our tests of r²SCAN on semiconductors and insulators without moments, the bulk modulus was typically 6% from the measured one (167 crystals), and the shear modulus 4%, mostly too high (57)."}, "notes": ["The constants are the independent ones, in Voigt's notation, with x along a and y in the plane of a and b.", "The first three moduli are a polycrystal's, as Hill's means of Reuss's and Voigt's bounds, and they give the sound speeds and the Debye temperature. The hydrostatic bulk modulus is a single crystal's, in the limit of zero pressure. The minimum conductivity is Cahill's estimate of what vibrations alone would carry in the same solid fully disordered, at high temperature, and isn't the crystal's.", "An elastically stable crystal can still have unstable vibrations.", "The remaining notes are on the crystal's structure and ground state.", "The gap in r²SCAN is typically 20 to 30% too narrow, by our tests."], "structure": {"cell": {"a": 6.927, "c": 10.242}, "sites": [["K", "4f", "1/3", "2/3", 0.0547], ["Zr", "2b", 0, 0, 0], ["Si", "6h", 0.3859, 0.1241, 0.25], ["O", "6h", 0.4841, 0.3949, 0.25], ["O", "12i", 0.0161, 0.7611, 0.6167]], "relaxed_in": "r²SCAN", "starting_structure": "a measured one from the Crystallography Open Database"}, "values": {"bulk_modulus_GPa": 68.7, "shear_modulus_GPa": 41.1, "young_modulus_GPa": 103, "poisson_ratio": 0.25, "elastically_stable": true, "elastic_constants_GPa": {"C11": 122, "C12": 23.8, "C13": 44.1, "C33": 164, "C44": 31.6}, "density_g_per_cm3": 3.1, "hydrostatic_bulk_modulus_GPa": 67.2, "bulk_modulus_bounds_GPa": [67.2, 70.2], "shear_modulus_bounds_GPa": [40.0, 42.2], "universal_anisotropy_index": 0.32, "bulk_over_shear_modulus": 1.67, "young_moduli_along_x_y_z_GPa": [109, 109, 137], "linear_compressibilities_along_x_y_z_per_TPa": [6.0, 6.0, 2.87], "longitudinal_sound_speed_km_per_s": 6.31, "transverse_sound_speed_km_per_s": 3.64, "mean_sound_speed_km_per_s": 4.04, "debye_temperature_K": 497, "minimum_lattice_thermal_conductivity_W_per_m_K": 1.3}, "measured": ["Measured: density 3.16 g/cm³ (wadeite, calculated from X-ray cell)."], "ground_state": {"method": "r²SCAN", "program": "dft", "energy_above_hull_meV_per_atom": 0, "magnetic_order": "none"}, "run_times": {"this_property": ["r²SCAN relaxation in a fixed cell for the elastic constants, 5 runs (30 atoms, 75 k-points): from 11 s (2 steps) to 33 s (5 steps) on 16 vCPUs (AMD EPYC), summing to 1.7 min."]}}